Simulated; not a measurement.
{"what": "The passage of one Mo atom through monolayer 1H-MoS₂ with two neighbouring S vacancies in the upper face.", "series": ["Metals through monolayer 1H-MoS₂ with two neighbouring S vacancies in the upper face (the metal changes)", "Mo through openings in monolayer 1H-MoS₂ (the opening changes)"], "method": "Plane-wave PAW DFT in our DFT code, with a smooth cutoff about 450 eV, Gaussian smearing of 0.01 eV, a dipole correction and a search for lower electronic states at each minimum and top. Structures, and every value that names no other method, are from r²SCAN+rVV10 on Γ alone, at its own lattice constant. The values of HSE06+rVV10, rev-vdW-DF2, RPBE are single points at those structures, and not their own minima or saddles. HSE06's rVV10 has our DFT code's own fitted damping. RPBE has no dispersion. Each value under energies includes the change that r²SCAN+rVV10 gave on a Γ-centred 3×3 k-mesh. The periodic cell is neutral, with one guest, and the sheet free-standing, with no substrate, metal film or field. Energies are static, with no zero-point or thermal terms, and with collinear spin and no spin–orbit coupling.", "search": "The learned potential PET-MAD-S 1.6 proposed the structures: it dropped the atom on up to ten spots of each face (or of one, where they're alike) and put it at 16 random places in the sheet, all within 2.3 Å of the defect's middle, and relaxed 14 ways through, of which 2 had their minima relaxed in DFT. The minima and tops given here were then relaxed in r²SCAN+rVV10, with every atom free and the cell fixed, the tops by a climbing elastic band. The atom was also dropped into the widest channel in r²SCAN+rVV10 itself. The path is the lowest over all those hops, which may be joined through copies by symmetry. Hops that looked far lower than the highest weren't climbed. No path was tried on which the atom stays behind in place of one of the sheet's, so a lower route may exist.", "lab_check": "The barriers are unchecked, as we found no measured one for a metal's passage through a known opening. Against related measurements, mostly on supported sheets or bulk crystals, r²SCAN+rVV10 missed two of our marks. Taking a top under the free atom's energy plus 0.3 eV as passable, it gave 4 of 5 reported outcomes (3 of them inferred with DFT's help), but not the only one that was blocked, Au at bilayer silica. For K on graphene it gave a binding 46% (0.46 eV) stronger, and a height just over 7% lower, than those on graphite, against marks of 25% and 7%. It met our marks on 6 bond lengths in graphene's holes (1.2% off on average; 4 are EXAFS fits of N-doped carbon powders) and on adatoms' sites and magnetism (5 of 6 right, but not Co's site).", "known_errors": "The search can miss a lower path or minimum. A second one, with other random starts and twice the effort, moved 5 of 58 random cases' barriers by over 0.1 eV: one down by 0.4 eV (53%), and four up by 8 to 14%. Another learned potential led DFT to a barrier over 0.1 eV lower in 2 of 27 (by 4 to 5%), and to such a deeper minimum in 1 of 28 (by 7% of its binding). Cells about twice as large moved 10 barriers by 0.05 eV on average (1.5% of their mean, but 45% of the smallest), and their binding energies by up to 7%, though the cases that depend most on the k-mesh weren't among them. In 4 cases VASP, on the same structures, differed by up to 0.02 eV in the barrier (at most 8%) and up to 0.13 eV in the binding energy (29% of that one).", "definitions": "A minimum counts if the guest has pulled none of the sheet's atoms from its place and lies within 3.1 Å of the defect's axis, or else only where no other was found. A landing is the lowest such one that an atom dropped from that side relaxed into, which can lie within the sheet, or at which the proposed paths stopped at over 2.1 Å from the middle on that side, if the way from there has the same top. A barrier is the path's top over that landing, so it leaves out the energy to get away again afterwards. The binding energy is the free atom's and the empty sheet's, less that of the deepest minimum that counts, which needn't lie on the path. A height is over the sheet's middle plane, as that lies about the atom. The solid metal is bcc Mo.", "empty_sheet": {"cell": "Mo27S52", "unstrained_lattice_constant_A": 3.172, "faces_are_alike": false, "widest_straight_channel_radius_to_the_nuclei_A": 1.65, "cell_moment_muB": {"r²SCAN+rVV10": 0.0, "HSE06+rVV10": 0.0, "rev-vdW-DF2": 0.0, "RPBE": 0.0}, "highest_filled_and_lowest_empty_level_from_the_upper_vacuum_eV": {"r²SCAN+rVV10": [-6.02, -4.98], "HSE06+rVV10": [-6.29, -4.82]}, "about": "This is the lowest form that was found from starts near the plain cut. One whose atoms have hopped to other sites could be lower.", "largest_move_as_the_opening_relaxed_A": 0.29}, "free_atom_moment_muB": {"r²SCAN+rVV10": 6.0, "HSE06+rVV10": 6.0, "rev-vdW-DF2": 6.0, "RPBE": 6.0}, "outcome": "On the way from below the atom meets a trap, out of which it has to climb about 2.8 eV in r²SCAN+rVV10, more than the barrier from that side.", "energies": {"barrier_from_above_eV": {"r²SCAN+rVV10": 2.85, "HSE06+rVV10": 2.6, "rev-vdW-DF2": 2.74, "RPBE": 2.99}, "barrier_from_below_eV": {"r²SCAN+rVV10": 0.61, "HSE06+rVV10": 0.45, "rev-vdW-DF2": 0.17, "RPBE": 0.7}, "binding_energy_eV": {"r²SCAN+rVV10": 4.15, "HSE06+rVV10": 4.23, "rev-vdW-DF2": 4.82, "RPBE": 3.72}, "top_over_the_free_atom_eV": {"r²SCAN+rVV10": -1.3, "HSE06+rVV10": -1.63, "rev-vdW-DF2": -2.08, "RPBE": -0.73}, "deepest_minimum_over_the_solid_metal_eV": {"r²SCAN+rVV10": 1.84}, "top_over_the_solid_metal_eV": {"r²SCAN+rVV10": 4.69}, "deepest_minimum_over_an_adatom_on_the_perfect_sheet_eV": {"r²SCAN+rVV10": -2.97, "HSE06+rVV10": -3.02, "rev-vdW-DF2": -3.11, "RPBE": -2.9}, "top_over_an_adatom_on_the_perfect_sheet_eV": {"r²SCAN+rVV10": -0.12, "HSE06+rVV10": -0.42, "rev-vdW-DF2": -0.37, "RPBE": 0.1}}, "agreement": {"barrier_from_above": "The 4 functionals span 0.39 eV (14% of r²SCAN+rVV10's value), and agree on the sign.", "binding_energy": "The 4 functionals span 1.10 eV (27% of r²SCAN+rVV10's value), and agree on the sign.", "top_over_the_free_atom": "The 4 functionals span 1.35 eV (104% of r²SCAN+rVV10's value), and agree on the sign."}, "rates": {"about": "log₁₀ of the passages a second of an atom at the upper landing, by Arrhenius's law with an assumed, and not calculated, attempt frequency of 10¹³ per second. It leaves out getting away on the far side, and the atom's leaving by easier ways.", "at_100_C": {"r²SCAN+rVV10": -25.5, "HSE06+rVV10": -22.1, "rev-vdW-DF2": -24.0, "RPBE": -27.4, "spread_in_decades": 5.3}, "at_400_C": {"r²SCAN+rVV10": -8.3, "HSE06+rVV10": -6.5, "rev-vdW-DF2": -7.5, "RPBE": -9.4, "spread_in_decades": 2.9}}, "landing_from_above": {"height_A": 1.87, "nearest_neighbours_A": {"Mo": [2.43, 2.61, 2.9], "S": [2.49, 2.65]}, "guest_hirshfeld_moment_muB": 1.31, "guest_bader_charge_e": 0.56, "largest_move_of_a_sheet_atom_A": 0.21, "cell_moment_muB": {"r²SCAN+rVV10": 2.0, "HSE06+rVV10": 2.0, "rev-vdW-DF2": 0.0, "RPBE": 2.0}, "highest_filled_and_lowest_empty_level_from_the_upper_vacuum_eV": {"r²SCAN+rVV10": [-5.36, -4.79], "HSE06+rVV10": [-5.73, -4.62]}}, "landing_from_below": {"height_A": -2.95, "nearest_neighbours_A": {"S": [2.39, 2.41, 2.42], "Mo": [2.88]}, "guest_hirshfeld_moment_muB": 3.54, "guest_bader_charge_e": 0.93, "largest_move_of_a_sheet_atom_A": 0.18, "cell_moment_muB": {"r²SCAN+rVV10": 4.0, "HSE06+rVV10": 4.0, "rev-vdW-DF2": 4.0, "RPBE": 4.0}, "highest_filled_and_lowest_empty_level_from_the_upper_vacuum_eV": {"r²SCAN+rVV10": [-5.43, -4.91], "HSE06+rVV10": [-5.81, -4.78]}}, "top_of_the_path": {"height_A": 0.55, "nearest_neighbours_A": {"S": [2.37, 2.58, 2.66, 2.73], "Mo": [2.44, 2.51, 2.78, 2.86]}, "guest_hirshfeld_moment_muB": 0.81, "guest_bader_charge_e": 0.66, "sheet_bonds_opened": ["Mo–S from 2.35 to 3.74 Å"], "sheet_bonds_made": ["Mo–S from 3.99 to 2.53 Å"], "largest_move_of_a_sheet_atom_A": 1.43, "cell_moment_muB": {"r²SCAN+rVV10": 2.0, "HSE06+rVV10": 2.0, "rev-vdW-DF2": 2.0, "RPBE": 2.0}, "highest_filled_and_lowest_empty_level_from_the_upper_vacuum_eV": {"r²SCAN+rVV10": [-5.5, -5.04], "HSE06+rVV10": [-5.89, -4.91]}, "energy_of_bending_the_sheet_alone_eV": 4.33}, "path": {"about": "From above to below, in r²SCAN+rVV10, without the finer mesh. Energies count from the landing from above, and the images' include the smearing's entropy.", "steps": [{"minimum_eV": 0.0, "height_A": 1.87, "nearest_neighbours_A": {"Mo": [2.43, 2.61, 2.9], "S": [2.49, 2.65]}}, {"hop": "climbed", "top_eV": 2.81, "images_height_A": [1.87, 1.12, 1.07, 0.69, 0.55, 0.27, -0.08, -0.57, -0.23], "images_eV": [0.0, 1.16, 1.54, 2.2, 2.81, 2.22, 2.14, 1.17, 0.0], "images_cell_moment_muB": [2.0, 0.0, 0.0, 0.0, 2.0, 0.0, 0.0, 0.0, 2.0]}, {"minimum_eV": 0.0, "height_A": -0.23, "nearest_neighbours_A": {"S": [2.35, 2.36, 2.4, 2.42], "Mo": [2.43, 3.02, 3.05, 3.12, 3.16, 3.17, 3.22]}}, {"hop": "climbed", "top_eV": 2.8, "images_height_A": [-0.23, -0.17, -0.26, -0.55, -0.28, -0.89, -1.62, -2.25, -3.03], "images_eV": [0.0, 0.38, 1.11, 1.24, 0.26, 0.67, 1.54, 2.8, 2.45], "images_cell_moment_muB": [2.0, 2.0, 0.0, 0.0, 0.0, 0.0, 0.0, 2.0, 4.0], "its_dips_relaxed": [{"minimum_eV": -0.01, "height_A": -0.27, "nearest_neighbours_A": {"S": [2.35, 2.36, 2.41, 2.42], "Mo": [2.37, 3.06, 3.08, 3.08, 3.18, 3.2, 3.21]}}]}, {"minimum_eV": 2.45, "height_A": -3.03, "nearest_neighbours_A": {"S": [2.43, 2.43, 2.44], "Mo": [2.98]}}, {"hop": "climbed", "top_eV": 2.64, "images_height_A": [-3.03, -3.26, -3.34, -3.22, -3.18, -3.18, -2.95], "images_eV": [2.45, 2.53, 2.64, 2.6, 2.59, 2.49, 2.23], "images_cell_moment_muB": [4.0, 4.0, 4.0, 4.0, 4.0, 4.0, 4.0]}, {"minimum_eV": 2.23, "height_A": -2.95, "nearest_neighbours_A": {"S": [2.39, 2.41, 2.42], "Mo": [2.88]}}], "crosses_this_far_from_the_axis_A": 1.7, "higher_paths_tops_eV": [3.44]}, "structures": {"about": "Cartesian positions in Å, from r²SCAN+rVV10, of the guest and of 24 of the sheet's atoms about its way.", "cell": [[14.276, 8.242, 0.0], [-14.276, 8.242, 0.0], [0.0, 0.0, 17.0]], "empty": ["Mo 2.29 -0.49 -0.14", "S 3.82 -1.36 1.50", "S 3.97 -1.36 -1.61", "S -3.85 1.38 1.53", "S -3.96 1.39 -1.58", "Mo -0.72 -0.41 -0.17", "S 0.77 -1.40 -1.71", "Mo -2.32 2.27 -0.09", "S -0.82 1.36 -1.71", "S -2.33 4.05 1.52", "S -2.41 4.12 -1.60", "Mo 0.72 2.22 -0.14", "S 2.13 1.23 1.49", "S 2.38 1.37 -1.64", "Mo -0.80 5.00 -0.04", "S 0.73 3.99 1.50", "S 0.81 4.11 -1.61", "Mo -2.32 -3.16 -0.01", "S -0.73 -4.03 1.53", "S -0.78 -4.13 -1.58", "Mo 0.80 -3.15 -0.09", "Mo -3.89 -0.43 -0.01", "S -2.17 -1.25 1.49", "S -2.34 -1.35 -1.62"], "landing_from_above": ["Mo -0.44 0.88 1.65", "Mo 2.29 -0.50 -0.14", "S 3.82 -1.38 1.50", "S 4.00 -1.36 -1.59", "S -3.84 1.38 1.53", "S -3.98 1.38 -1.58", "Mo -0.72 -0.43 -0.37", "S 0.87 -1.42 -1.80", "Mo -2.30 2.25 -0.10", "S -0.81 1.41 -1.83", "S -2.32 4.04 1.52", "S -2.40 4.14 -1.58", "Mo 0.77 2.23 -0.24", "S 2.03 1.17 1.54", "S 2.45 1.34 -1.65", "Mo -0.81 5.04 -0.04", "S 0.72 3.98 1.45", "S 0.79 4.19 -1.64", "Mo -2.32 -3.14 -0.02", "S -0.70 -4.00 1.50", "S -0.81 -4.14 -1.61", "Mo 0.82 -3.18 -0.17", "Mo -3.93 -0.43 -0.02", "S -2.12 -1.15 1.46", "S -2.47 -1.42 -1.70"], "landing_from_below": ["Mo 0.85 2.30 -3.13", "Mo 2.33 -0.52 -0.18", "S 3.83 -1.37 1.50", "S 4.01 -1.41 -1.62", "S -3.85 1.39 1.53", "S -4.02 1.39 -1.59", "Mo -0.73 -0.41 -0.17", "S 0.77 -1.41 -1.71", "Mo -2.38 2.29 -0.14", "S -0.90 1.34 -1.76", "S -2.35 4.04 1.51", "S -2.43 4.16 -1.62", "Mo 0.78 2.15 -0.25", "S 2.15 1.22 1.43", "S 2.51 1.28 -1.73", "Mo -0.84 5.02 -0.05", "S 0.72 3.92 1.40", "S 0.78 4.22 -1.68", "Mo -2.32 -3.15 0.01", "S -0.72 -4.01 1.55", "S -0.78 -4.13 -1.56", "Mo 0.81 -3.14 -0.07", "Mo -3.90 -0.42 -0.01", "S -2.16 -1.24 1.50", "S -2.35 -1.36 -1.61"], "top_of_the_path": ["Mo -1.39 0.64 0.65", "Mo 2.32 -0.53 -0.09", "S 3.84 -1.44 1.49", "S 3.96 -1.36 -1.62", "S -3.75 1.47 1.57", "S -4.04 1.37 -1.61", "Mo -0.33 -1.63 0.49", "S 0.83 -1.53 -1.59", "Mo -2.51 2.62 -0.23", "S -0.92 1.47 -1.51", "S -2.41 4.26 1.46", "S -2.44 4.40 -1.77", "Mo 0.69 2.34 -0.07", "S 2.15 1.26 1.51", "S 2.30 1.36 -1.58", "Mo -0.82 5.11 -0.09", "S 0.68 4.11 1.51", "S 0.79 4.16 -1.61", "Mo -2.47 -3.25 0.10", "S -0.62 -3.92 1.53", "S -0.86 -4.16 -1.60", "Mo 1.05 -3.47 -0.27", "Mo -3.99 -0.43 0.11", "S -2.44 -1.39 1.85", "S -2.14 -1.26 -1.15"]}, "run_times": ["relaxation with r²SCAN+rVV10 in our DFT code (3 atoms): 6 s on 8 vCPUs (AMD EPYC).", "starting structures, relaxed by the learned potential PET-MAD-S 1.6 (79 atoms): 52 s on 4 vCPUs (AMD EPYC).", "r²SCAN+rVV10 relaxations in our DFT code, with searches for lower electronic states, 35 runs (79 to 80 atoms): 93 to 1,276 s each on 16 vCPUs (AMD EPYC, Intel Xeon).", "a search for resting places and paths, by the learned potential PET-MAD-S 1.6 (80 atoms): 2,167 s on 8 vCPUs (Intel Xeon).", "r²SCAN+rVV10 climbing elastic band in our DFT code, with a search for lower electronic states at its top, 8 runs (80 atoms): 367 to 4,210 s each on 16 vCPUs (AMD EPYC, Intel Xeon).", "single points in our DFT code, with searches for lower electronic states, by r²SCAN+rVV10, rev-vdW-DF2, RPBE, 5 runs (1 to 80 atoms): 29 to 1,019 s each on 16 vCPUs (AMD EPYC).", "HSE06+rVV10 single point in our DFT code, started from r²SCAN+rVV10's, with searches for lower electronic states, 5 runs (1 to 80 atoms): 16 to 63 s each on one H200.", "single points in our DFT code, with searches for lower electronic states, by r²SCAN+rVV10 (79 atoms): 272 s on 16 vCPUs (AMD EPYC).", "r²SCAN+rVV10 relaxation of the solid metal in our DFT code (1 atoms): 9 s on 8 vCPUs (AMD EPYC)."]}